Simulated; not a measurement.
{"formula": "Rb2S3", "space_group": "Cmc2_1", "property": "spin–orbit splittings at the band edges", "method": {"name": "r²SCAN with spin–orbit coupling", "program": "dft", "known_error": "In our tests on 11 semiconductors with no atom heavier than tellurium, r²SCAN's split-off energies were typically 5% under the measured ones (in Carrier and Wei, arXiv:cond-mat/0403409), while its gaps are usually too narrow, and its spin splittings have had only one test against measurement (Sakano et al., arXiv:1205.3005)."}, "notes": ["The bands, and so the gap, were made self-consistent with spin–orbit coupling, with no atom moved.", "Coordinates of k are in the reciprocal axes of the conventional cell.", "The remaining notes are on the crystal's structure and ground state.", "The gap in r²SCAN+rVV10 is typically 20 to 30% too narrow, by our tests."], "caution": "The crystal's structure or ground state is in some doubt; see the notes after the results.", "structure": {"cell": {"a": 7.449, "b": 10.387, "c": 7.616}, "sites": [["Rb", "4a", 0, 0.0733, 0], ["Rb", "4a", 0, 0.3957, 0.2258], ["S", "4a", 0, 0.2949, 0.6869], ["S", "8b", 0.2248, 0.3383, 0.8406]], "relaxed_in": "r²SCAN+rVV10", "starting_structure": "a measured one from the Crystallography Open Database"}, "values": {"r²SCAN_gap_without_the_coupling_eV": 1.61, "r²SCAN_gap_with_the_coupling_eV": 1.61, "valence_top_at": "near k = (0.67, 0, 0)", "conduction_bottom_at": "zone-boundary point k = (0, 1, 0)", "valence_spin_splitting_meV": 6, "conduction_spin_splitting_meV": 0, "conduction_spin_splitting_coefficient_α_eV_Å": "under 0.05"}, "ground_state": {"method": "r²SCAN+rVV10", "program": "dft", "energy_above_hull_meV_per_atom": 0, "magnetic_order": "none"}, "notes_on_the_results": {"notes": ["Without the coupling, neither edge is a threefold level that lies clear of the other bands, so no split-off energy is given.", "Spins at the valence edge: the band's two branches lie 5.8 meV apart. The edge is a valley away from the k-points at which time reversal makes them meet, so it has no linear coefficient.", "Spins at the conduction edge: the band's two branches lie within 1 meV of each other. Near the zone-boundary point k = (0, 1, 0) they have no splitting that is linear in k, or one with a coefficient under 0.05 eV Å.", "The remaining notes are on the crystal's structure and ground state.", "Learned potentials relaxed some other structures of this formula and put them higher, and DFT didn't calculate them, so one may still be lower."]}, "run_times": {"this_property": ["r²SCAN single point, 2 runs (10 atoms): 7 s (36 k-points) and 15 s (128 k-points) on 4 vCPUs (Intel Xeon 6975P-C).", "r²SCAN single point with band energies, 3 runs (10 atoms, 36 k-points): from 6 s (bands at 7 k-points) to 18 s (bands at 11 k-points) on 4 vCPUs, summing to 35 s.", "r²SCAN+SOC single point with band energies (10 atoms, 36 k-points, with a search for the band edges over many further k-points): 27 s on 16 vCPUs (AMD EPYC).", "Together these used 11 vCPU-minutes."]}}